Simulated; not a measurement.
{"formula": "Al2SbAs", "space_group": "P-4m2", "property": "a dopant's or impurity's charge states, levels and formation energy", "of": {"defect": "interstitial Na"}, "series": ["Guests between the atoms in Al2SbAs (P-4m2)", "Na between the atoms in different crystals"], "results": {"r²SCAN+rVV10": {"method": {"name": "r²SCAN+rVV10 supercell at one k-point, searched from several starting structures in PBEsol, corrected for its size, and set against HSE06's band edges, with the energies of the states that are stable or nearly so from a larger supercell of 96 atoms at four k-points", "program": "VASP 6.6.1 for the supercells and the alignment of the band edges, and our DFT code for the host's permittivities, gap in HSE06 and competing phases, with our own scripts for the search, the relaxations and the size correction", "known_error": "As it's run here, against 10 measured levels of interstitials (all in Si or Ge), this method was 0.08 eV off on average, or 7% of the gap (18% at worst), where guessing mid-gap is 27% off. Any that it didn't find in the gap (2) count as at its edge. That passed our mark. The tests of the method as it's run here weren't blind: the calculation, and our rules for which values count, were refined after results on those cases had been seen, though nothing was fitted to them. Formation energies were checked only for 8 interstitial 3d metals in Si, and were 0.43 eV (16%) from measured ones on average, and mostly too low.", "formation_energies": "They are VASP's, all raised by 0.02 eV, which is our DFT code's difference from it on single points at a charge of +1, each with its own elements. That is because VASP's PAW files here are lighter."}, "values": {"host_band_gap_in_HSE06_eV": 1.33, "stable_charges": [1, 0], "transition_levels": [{"charges": "+1/0", "rests_on": "a hydrogen-like model with r²SCAN's band mass", "above_valence_band_eV": 1.31, "below_conduction_band_eV": 0.02, "kind": "shallow donor"}], "formation_energy_with_fermi_level_at_valence_band_top_eV": {"+1": 0.05, "0": 1.35}, "formation_energy_with_fermi_level_in_mid_gap_eV": 0.71, "growth_for_these_energies": {"favours_the_defect": "most", "chemical_potentials_from_elements_at_0_K_eV": {"Na": -0.67}, "in_equilibrium_with": ["the phases into which the crystal would decompose, in its place", "elemental Al", "solid AlSb from the Materials Project", "solid Na₇Al₂Sb₅ from the Materials Project"]}}, "bader_charges": {"method": "Bader's partition of r²SCAN+rVV10's density in our DFT code, on VASP's structures and spins, in units of e. They are usually much smaller than formal charges.", "by_the_cell's_charge": {"+1": {"guest": 0.79, "nearest_neighbours": [{"element": "Al", "count": 4, "mean_charge": 1.92, "in_the_perfect_crystal": 1.99}, {"element": "Sb", "count": 4, "mean_charge": -1.9, "in_the_perfect_crystal": -1.91}, {"element": "As", "count": 2, "mean_charge": -2.05, "in_the_perfect_crystal": -2.06}]}}}, "second_code": {"method": "Our DFT code repeated the stable states in r²SCAN+rVV10 as single points on VASP's structures and spins, with its own PAW files and its own energies of the elements. It then searched each for a lower electronic state, with the spin free and the atoms held. The structures, the band edges, any change in a larger supercell and any hydrogen-like estimate are taken from the first calculation, so those aren't checked.", "formation_energy_from_the_elements_in_mid_gap": {"VASP_eV": 0.02, "dft_eV": 0.04}, "search_by_charge": {"+1": "It found no state more than 0.05 eV lower."}}}, "HSE06": {"method": {"name": "HSE06 supercell at one k-point, with the atoms relaxed from where r²SCAN+rVV10 left them after a search in PBEsol, and corrected for its size, with r²SCAN+rVV10's changes of energy in a larger supercell of 96 atoms at four k-points", "program": "Our DFT code, after the semilocal runs in VASP 6.6.1, with our own scripts for the search, the relaxations and the size correction", "known_error": "As it's run here, against 9 measured levels of interstitials (all in Si or Ge), this method was 0.13 eV off on average, or 12% of the gap (28% at worst), where guessing mid-gap is 26% off. Any that it didn't find in the gap (2) count as at its edge. That missed our pass mark, since it lacked over a fifth of the levels. It gave no value for 1 more. The tests of the method as it's run here weren't blind: the calculation, and our rules for which values count, were refined after results on those cases had been seen, though nothing was fitted to them."}, "values": {"host_band_gap_eV": 1.34, "stable_charges": [1, 0], "transition_levels": [{"charges": "+1/0", "rests_on": "a hydrogen-like model with r²SCAN's band mass", "above_valence_band_eV": 1.32, "below_conduction_band_eV": 0.02, "kind": "shallow donor"}]}}, "DD-RSH-CAM": {"method": {"name": "DD-RSH-CAM supercell at one k-point, with the atoms relaxed from where r²SCAN+rVV10 left them after a search in PBEsol, and corrected for its size, with r²SCAN+rVV10's changes of energy in a larger supercell of 96 atoms at four k-points", "program": "Our DFT code, after the semilocal runs in VASP 6.6.1, with our own scripts for the search, the relaxations and the size correction", "known_error": "As it's run here, against 9 measured levels of interstitials (all in Si or Ge), this method was 0.23 eV off on average, or 20% of the gap (54% at worst), and mostly too high, where guessing mid-gap is 26% off. Any that it didn't find in the gap (2) count as at its edge. That missed our pass mark, since it lacked over a fifth of the levels. It gave no value for 1 more. The tests of the method as it's run here weren't blind: the calculation, and our rules for which values count, were refined after results on those cases had been seen, though nothing was fitted to them."}, "values": {"host_band_gap_eV": 1.42, "stable_charges": [1, 0], "transition_levels": [{"charges": "+1/0", "rests_on": "a hydrogen-like model with r²SCAN's band mass", "above_valence_band_eV": 1.4, "below_conduction_band_eV": 0.02, "kind": "shallow donor"}]}}}, "agreement": "The functionals r²SCAN+rVV10, HSE06 and DD-RSH-CAM agree that this defect can turn positive (a donor level), and that it is stable at a charge of +1 and 0. A level counts here however deep it is, and needn't dope the crystal. The one level that can be compared is (+1/0): r²SCAN+rVV10, HSE06 and DD-RSH-CAM make it shallow by the same hydrogen-like model, and differ by 1% of the gap. These results aren't independent: the hybrids start from r²SCAN+rVV10's structures and spins, or from each other's, and try no other charge, and r²SCAN+rVV10 takes HSE06's band edges.", "formation_energy_from_the_elements_in_mid_gap": {"about": "The guest comes from its element at 0 K, and any atom that it replaces returns to its own, so no compound limits their chemical potentials. The Fermi level is in the middle of HSE06's gap, and each method has its own lowest charge there. The elements have r²SCAN's structures and magnetic orders in each method, but for weak moments and moves worth under 0.05 eV, and any change that r²SCAN found in a larger supercell is added in each. Unless it's noted otherwise, the r²SCAN and rev-vdW-DF2 values are VASP's, shifted by our DFT code's difference from it on single points in r²SCAN. The HSE06 value comes from the same code and supercells as its levels, with no dispersion forces. The rev-vdW-DF2 value comes from single points in VASP on r²SCAN's structures and spins, at each charge within 0.5 eV of the lowest in r²SCAN. HSE06's and rev-vdW-DF2's formation energies haven't been checked against measurements.", "r²SCAN+rVV10": {"program": "VASP, shifted towards our DFT code", "charge": 1, "energy_eV": 0.04}, "HSE06": {"program": "our DFT code", "charge": 1, "energy_eV": 0.28, "by_charge_with_fermi_level_at_valence_band_top_eV": {"+1": -0.4}}, "rev-vdW-DF2": {"program": "VASP, shifted towards our DFT code", "charge": 1, "energy_eV": 0.27}, "agreement": {"on_the_sign": "too near zero to tell", "spread_eV": 0.24, "spread_as_percent_of_the_mean_size": 122}}, "explaining_quantities": {"about": "These are for the first supercell, and the charges that came out stable, except those whose energy is only an estimate. Each functional relaxes from the last one's structure, and stops once it's predicted to gain under 8 meV more (16 in r²SCAN, after its first step), so distances may be a few hundredths of an Å off its own minimum, or still the last one's. One k-point can split bonds that should be equal, by as much as 6% for a soft centre in a narrow gap, and so a splitting of that size doesn't show a real distortion. A guest's move off its site may be false too. Orbitals are Kohn–Sham ones at the supercell's one k-point, which misses the band edges, and count from that functional's own valence-band top with no correction for the cell's charge, so they aren't transition levels. The nearest atoms needn't all be bonded.", "host_band_edges_on_r²SCAN+rVV10's_structure_with_the_mean_potentials_aligned": {"r²SCAN+rVV10": {"valence_band_top_eV": 0.0, "conduction_band_bottom_eV": 1.02}, "HSE06": {"valence_band_top_eV": -0.25, "conduction_band_bottom_eV": 1.08}}, "host_static_permittivity_in_r²SCAN_principal_values": [11.1, 11.1, 11.2], "r²SCAN+rVV10": {"moments_and_shares": "within VASP's atomic spheres", "by_charge": {"+1": {"no_atom_moved_in_this_functional": true, "nearest_atoms_Å": {"Al": [2.78, 2.79, 2.79, 2.79], "As": [2.93, 2.95], "Sb": [2.98, 2.99, 2.99, 2.99]}, "largest_move_of_a_host_atom_Å": 0.18, "the_cell's_moment_μB": 0, "highest_filled_orbital": {"eV": -0.37, "percent_on_the_guest": 0}, "lowest_empty_orbital": {"eV": 1.39, "percent_on_the_guest": 2}}}}, "HSE06": {"moments_and_shares": "Hirshfeld's and Voronoi's, in our DFT code", "by_charge": {"+1": {"nearest_atoms_Å": {"Al": [2.77, 2.78, 2.78, 2.78], "As": [2.94, 2.95], "Sb": [2.99, 2.99, 2.99, 3.0]}, "largest_move_of_a_host_atom_Å": 0.17, "the_cell's_moment_μB": 0, "highest_filled_orbital": {"eV": -0.41, "percent_on_the_guest": 1}, "lowest_empty_orbital": {"eV": 1.74, "percent_on_the_guest": 1}}}}, "DD-RSH-CAM": {"moments_and_shares": "Hirshfeld's and Voronoi's, in our DFT code", "by_charge": {"+1": {"nearest_atoms_Å": {"Al": [2.77, 2.78, 2.78, 2.78], "As": [2.94, 2.95], "Sb": [2.99, 2.99, 2.99, 3.0]}, "largest_move_of_a_host_atom_Å": 0.16, "the_cell's_moment_μB": 0, "highest_filled_orbital": {"eV": -0.41, "percent_on_the_guest": 1}, "lowest_empty_orbital": {"eV": 1.8, "percent_on_the_guest": 2}}}}}, "structure": {"host": {"relaxed_in": "r²SCAN+rVV10", "relaxed_by": "our DFT code", "cell": {"a": 4.179, "c": 5.918}, "sites": [["Al", "2g", 0, 0.5, 0.2691], ["Sb", "1a", 0, 0, 0], ["As", "1c", 0.5, 0.5, 0.5]], "starting_structure": "an ordered model of a disordered alloy, made by putting other elements into a structure from the Materials Project or the Crystallography Open Database and relaxing it with the learned potential PET-OMat"}, "defect_in_r²SCAN+rVV10": {"supercell_vectors_Å": [[-4.179, -8.358, -5.918], [4.179, -8.358, 5.918], [-8.358, 4.179, 5.918]], "the_16_nearest_atoms_from_the_guest_by_charge_Å": {"+1": [["Al", -2.23, 0.0, 1.66], ["Al", 0.0, -2.22, -1.69], ["Al", 0.0, 2.23, -1.68], ["Al", 2.24, 0.0, 1.67], ["As", 0.0, 0.0, 2.93], ["As", 0.0, 0.01, -2.95], ["Sb", 2.11, -2.1, -0.01], ["Sb", -2.12, -2.11, -0.02], ["Sb", -2.12, 2.11, -0.01], ["Sb", 2.13, 2.1, -0.02], ["Al", 0.01, 2.09, 4.29], ["Al", 0.0, -2.09, 4.3], ["Al", -2.09, 0.0, -4.31], ["Al", 2.08, 0.02, -4.33], ["Al", 2.06, 4.18, 1.58], ["Al", 2.08, -4.18, 1.59]]}}}, "notes": {"on all the methods": ["Charges from +1 to −1 were calculated, in a supercell of 48 atoms whose images lie 11.1 Å apart. There, at one mean-value k-point, away from Γ, VASP relaxed 29 defect structures with PBEsol, and then, with r²SCAN+rVV10, the best at each charge that the defect held. A relaxation stops, often at its first step in the second functional, once it is predicted to gain under 4 meV more in the first or 8 meV in the second (16 after its first step), and that gain is counted. One that runs out of steps may have up to 50 meV left. The size correction (after Kumagai and Oba) uses a static permittivity of 11.1 to 11.2 by axis. Of the structures in PBEsol, 16 began from random places, at a charge of +1. An earlier best structure at each such charge was also relaxed further in PBEsol, towards a tolerance of 0.2 meV. Where PBEsol left other forms near the best there, the lowest few were relaxed in r²SCAN+rVV10 too. That stage found no clearly lower state that is counted.", "Only its likeliest places and some random ones were calculated, so a lower one may have been missed.", "A guest that takes a host atom's site, and leaves that atom between the others, can count as this defect too, but the search often misses such forms. The values aren't compared with those of the two as separate defects, which may cost less.", "Only the nearest neighbours are listed, so longer bonds may be left out.", "Every value leaves out spin–orbit coupling, which in r²SCAN+rVV10 narrows the host's gap by 0.17 eV (17%).", "The host was relaxed with its symmetry kept. On a coarser k-mesh that both codes took, VASP's gap with the supercell's PAW files differs from our DFT code's in HSE06 by +0.025 eV (+1.9%), and in DD-RSH-CAM by +0.101 eV (+7.2%). The conduction-band bottom is set by our DFT code's gap, so depths below it from VASP's cells would change by as much against VASP's own.", "DD-RSH-CAM's share of exact exchange comes from the electronic permittivity in r²SCAN, and wasn't made self-consistent. Fitted to the screening in the random-phase approximation on r²SCAN's bands, its inverse range is 1.17 Å⁻¹.", "The search can still miss a lower structure. In 91 settled defects of a random sample, twelve further random starting structures at each charge that they held lowered the least energy at some Fermi level by over 0.1 eV in 11, in r²SCAN's first supercell. The median of those falls was 0.4 eV (17% of the gap), and the largest 1.9 eV. Counting unstable charges too, 27 of 424 states fell by over 0.1 eV. This record's search had one more round than was tested there, and how often that still misses a structure wasn't measured.", "To scale any error here, 0.1 eV is 7.5% of this crystal's gap in HSE06. The tests and other runs of ours that the methods' notes cite mostly used earlier builds of the programs."], "on r²SCAN+rVV10": ["Aligned by the mean electrostatic potential, HSE06's valence-band top lies 0.25 eV below r²SCAN+rVV10's, and its conduction-band bottom 0.06 eV above r²SCAN+rVV10's, whose gap is 1.02 eV with the supercell's settings. Unless it is said below, a deep level stays put while those edges move, so its depth changes by that edge's shift.", "With r²SCAN+rVV10, VASP also relaxed the states that are stable or nearly so in a larger supercell, of 96 atoms whose images lie 14.5 Å apart, and corrected them likewise. That changed their energies by −0.02 eV at +1. In that cell they and the perfect crystal were last relaxed with four k-points in place of one, which by itself changed their energies by up to 0.01 eV. The results include those changes, while the structures are the first cell's. Any other charge takes the change of the nearest one that was repeated. Counting from the valence-band top, the first cell alone gave (+1/0) shallow, about 0.024 eV from the conduction-band bottom by a hydrogen-like model.", "The level (+1/0) is shallow: no deeper state of its electron was found by a search that began in PBEsol, and a hydrogen-like model with a calculated band mass of 0.22 free-electron masses binds it by roughly 0.024 eV.", "At a charge of +1, it has 4 Al at 2.79 Å, 2 As at 2.94 Å and 4 Sb at 2.99 Å.", "These energies put the crystal 37 meV per atom above its competing phases of other formulas, so it is taken as level with them, which narrows the chemical potentials' range or fixes them. From its element at 0 K, whatever else that would form, it costs 0.67 eV less.", "The chemical potentials rest on energies at 0 K in r²SCAN+rVV10, by our DFT code, of the elements, the host and any competing phases, each relaxed within its symmetry and searched for lower magnetic states in small cells. Those phases were picked from lists of known and predicted crystals by earlier calculations and learned potentials' estimates, so one may have been missed. Unmeasured cells that seem to be only the host with a little of the guest weren't counted."], "on HSE06": ["Our DFT code then relaxed the perfect cell and two of the defect's structures in HSE06, on the same lattice but without dispersion forces. The perfect cell's atoms moved by up to 0.01 Å, which gained 0.01 eV, and the defect's structures were given the same moves beforehand. The valence-band top and the gap of 1.34 eV are HSE06's by our DFT code for the crystal's own cell, whose atoms were relaxed likewise, but on a k-mesh and with its symmetry kept. That widened the gap by 0.01 eV.", "At each structure's end our DFT code searched for a lower electronic state, with the net spin free. The atoms were held in that search, so it can miss a state that is lower only once they have moved. For the states that count it found none more than 0.03 eV lower.", "With r²SCAN+rVV10, VASP also relaxed the states that are stable or nearly so in a larger supercell, of 96 atoms whose images lie 14.5 Å apart, and corrected them likewise. That changed their energies by −0.02 eV at +1. In that cell they and the perfect crystal were last relaxed with four k-points in place of one, which by itself changed their energies by up to 0.01 eV. HSE06 wasn't run in that cell, and its energies at those charges are given the same changes. Any other charge takes the change of the nearest one that was repeated.", "As the Fermi level rises through the gap, the defect's charge goes from +1 to 0. (+1/0) is shallow: no deeper state of its electron was found, and a hydrogen-like model with a calculated band mass of 0.22 free-electron masses binds it by roughly 0.024 eV. No negative state was found to be stable in the gap.", "Counting from the valence-band top, the study from r²SCAN+rVV10's energies, in HSE06's gap of 1.33 eV on r²SCAN's structure, has (+1/0) shallow, about 0.024 eV from the conduction-band bottom by a hydrogen-like model.", "At a charge of +1, it has 4 Al at 2.78 Å, 2 As at 2.95 Å and 4 Sb at 2.99 Å.", "In HSE06 some of the charge is in a band at a charge of 0, so that state is left out.", "The defect's own relaxation in HSE06 gained 0.01 eV at +1.", "These further numbers aren't settled. A state at a charge of 0 isn't counted, since some of the charge is in a band. If it is counted, then by HSE06's own states, at +1 and 0, (+1/0) lies 0.16 eV inside the conduction band. The energy of so spread an electron depends on the cell. At its one k-point, the perfect crystal's lowest empty level lies 0.49 eV above the conduction-band bottom, and the electron gains up to 0.11 eV by exchange with itself.", "A shallow level's depth isn't the hybrid's own, since the model takes the mass and permittivity that the study in r²SCAN used."], "on DD-RSH-CAM": ["Our DFT code then relaxed the perfect cell and two of the defect's structures in DD-RSH-CAM, on the same lattice but without dispersion forces. The perfect cell's atoms moved by up to 0.01 Å, which gained 0.00 eV, and the defect's structures were given the same moves beforehand. The valence-band top and the gap of 1.42 eV are DD-RSH-CAM's by our DFT code for the crystal's own cell, whose atoms were relaxed likewise, but on a k-mesh and with its symmetry kept. That widened the gap by 0.01 eV. DD-RSH-CAM's share of exact exchange falls from 100% at short range to 11% at long range, which is the inverse of the crystal's electronic permittivity, and is half way between at 0.4 Å.", "At each structure's end our DFT code searched for a lower electronic state, with the net spin free. The atoms were held in that search, so it can miss a state that is lower only once they have moved. For the states that count it found none more than 0.03 eV lower.", "With r²SCAN+rVV10, VASP also relaxed the states that are stable or nearly so in a larger supercell, of 96 atoms whose images lie 14.5 Å apart, and corrected them likewise. That changed their energies by −0.02 eV at +1. In that cell they and the perfect crystal were last relaxed with four k-points in place of one, which by itself changed their energies by up to 0.01 eV. DD-RSH-CAM wasn't run in that cell, and its energies at those charges are given the same changes. Any other charge takes the change of the nearest one that was repeated.", "As the Fermi level rises through the gap, the defect's charge goes from +1 to 0. (+1/0) is shallow: no deeper state of its electron was found, and a hydrogen-like model with a calculated band mass of 0.22 free-electron masses binds it by roughly 0.024 eV. No negative state was found to be stable in the gap.", "Counting from the valence-band top, the study from r²SCAN+rVV10's energies, in HSE06's gap of 1.3 eV, has (+1/0) shallow, about 0.024 eV from the conduction-band bottom by a hydrogen-like model.", "At a charge of +1, it has 4 Al at 2.78 Å, 2 As at 2.94 Å and 4 Sb at 2.99 Å.", "In DD-RSH-CAM some of the charge is in a band at a charge of 0, so that state is left out.", "The defect's own relaxation in DD-RSH-CAM gained 0.00 eV at +1.", "These further numbers aren't settled. A state at a charge of 0 isn't counted, since some of the charge is in a band. If it is counted, then by DD-RSH-CAM's own states, at +1 and 0, (+1/0) lies 0.06 eV inside the conduction band. The energy of so spread an electron depends on the cell. At its one k-point, the perfect crystal's lowest empty level lies 0.47 eV above the conduction-band bottom, and the electron gains up to 0.18 eV by exchange with itself.", "A shallow level's depth isn't the hybrid's own, since the model takes the mass and permittivity that the study in r²SCAN used."]}, "run_times": ["HSE06 single point, with a search for lower states, in our DFT code (48 atoms): 182 s on 8 vCPUs (Intel Xeon).", "HSE06 relaxation, with a search for lower states, in our DFT code, 3 runs (48 to 49 atoms): 189 to 326 s each on 8 vCPUs (Intel Xeon).", "HSE06 band edges of the host in our DFT code (4 atoms): 5 s on 16 vCPUs (AMD EPYC).", "HSE06 relaxation of the host's own cell in our DFT code (4 atoms): 9 s on 8 vCPUs (AMD EPYC).", "HSE06 band edges of the host in our DFT code (4 atoms): 7 s on 8 vCPUs (AMD EPYC).", "DD-RSH-CAM single point, with a search for lower states, in our DFT code (48 atoms): 167 s on 8 vCPUs (Intel Xeon).", "DD-RSH-CAM relaxation, with a search for lower states, in our DFT code, 3 runs (48 to 49 atoms): 118 to 303 s each on 8 vCPUs (AMD EPYC, Intel Xeon).", "DD-RSH-CAM band edges of the host in our DFT code (4 atoms): 6 s on 16 vCPUs (AMD EPYC).", "DD-RSH-CAM relaxation of the host's own cell in our DFT code (4 atoms): 16 s on 8 vCPUs (Intel Xeon).", "DD-RSH-CAM band edges of the host in our DFT code (4 atoms): 11 s on 8 vCPUs (AMD EPYC).", "HSE06 single point of a reference in our DFT code (1 atoms): 14 s on 8 vCPUs (AMD EPYC).", "r²SCAN+rVV10 single point, with a search for lower states, in our DFT code, 2 runs (48 to 49 atoms): 51 to 70 s each on 8 vCPUs (Intel Xeon).", "r²SCAN+rVV10 single point of a reference in our DFT code (1 atoms): 3 s on 8 vCPUs (AMD EPYC)."]}